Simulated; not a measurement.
{"series": "Binding of L, with a charge of −4, to give Cd(II) with 1 × L, at a net charge of −2", "what_changes": "the ligand L", "about": "These values are gathered from the members' own records, and the series may have further members that aren't given here. A pair of members is compared in the methods that have both. The methods disagree on it if two put it in opposite orders, each by more than any stated margin, and it's otherwise too close to tell if one is within that margin. Signs are counted likewise. A percentage is null where the mean size is within the margin. Agreement between methods doesn't show that they're right.", "quantities": [{"quantity": "log₁₀ K of binding, with 12 outer waters", "methods_and_checks": ["Single points in def2-TZVPD and SMD water, with any CCSD(T) in a local approximation (DLPNO) and near its basis limit, on B3LYP-D4's structures and vibrations of the lowest forms that a learned potential proposed, at 25 °C. Any CCSD(T) has ωB97M-V's outer waters. All methods share their arrangements, which scatter by about 6 kJ/mol a solute, so small differences between members may be chance. Against 553 binding constants that were measured, or follow from measured constants, ωB97M-V's values with 12 outer waters were 2.5 powers of ten off on average (50% of their mean size), with a mean error of +1.8. The other methods' average misses were: PBE0-D3(BJ) 3.3, r²SCAN-D4 2.9, CCSD(T) 2.5 (on 131). Between like-charged cases that differ only in the ion or the ligand, the 2741 changes were off by 67% of their measured mean size, and 92% of the 1754 of a power of ten or more had the right sign. Within one oxidation state, the 2708 changes were off by 67% of their measured mean size, and 92% of the 1736 of a power of ten or more had the right sign. The check of ωB97M-V, whose marks were 2 powers of ten, 50% and 85%, was missed."], "members": [{"member": "1-hydroxyethane-1,1-diphosphonate, as C₂H₄O₇P₂⁴⁻", "note": "[Cd(H₂O)₇]²⁺ + C₂H₄O₇P₂⁴⁻ ⇌ [Cd(C₂H₄O₇P₂)(H₂O)₄]²⁻ + 3 H₂O.", "ωB97M-V": 12.8, "PBE0-D3(BJ)": 15.8, "r²SCAN-D4": 13.3}, {"member": "ethylenediaminetetraacetate, as C₁₀H₁₂N₂O₈⁴⁻", "note": "[Cd(H₂O)₇]²⁺ + C₁₀H₁₂N₂O₈⁴⁻ ⇌ [Cd(C₁₀H₁₂N₂O₈)(H₂O)]²⁻ + 6 H₂O.", "ωB97M-V": 28.3, "PBE0-D3(BJ)": 32.5, "r²SCAN-D4": 30.6}], "agreement": {"margin": 0.5, "all methods": {"on_each_member's_sign": {"agree": 2, "disagree": 0}, "on_each_pair's_order": {"agree": 1, "disagree": 0}}, "PBE0-D3(BJ) against ωB97M-V": {"on_each_member's_sign": {"agree": 2, "disagree": 0}, "on_each_pair's_order": {"agree": 1, "disagree": 0}, "mean_difference": 3.6, "mean_absolute_difference_as_percent_of_the_mean_size": 17.5, "mean_absolute_difference_in_changes_between_members_as_percent_of_their_mean_size": 7.7}, "r²SCAN-D4 against ωB97M-V": {"on_each_member's_sign": {"agree": 2, "disagree": 0}, "on_each_pair's_order": {"agree": 1, "disagree": 0}, "mean_difference": 1.4, "mean_absolute_difference_as_percent_of_the_mean_size": 6.8, "mean_absolute_difference_in_changes_between_members_as_percent_of_their_mean_size": 11.6}}}, {"quantity": "log₁₀ K of binding, with no outer waters", "methods_and_checks": ["Single points in def2-TZVPD and SMD water, with any CCSD(T) in a local approximation (DLPNO) and near its basis limit, on B3LYP-D4's structures and vibrations of the lowest forms that a learned potential proposed, at 25 °C. Each species' form was chosen by ωB97M-V, allowing for outer waters, and so needn't be its lowest without them, or in another method. Against 553 binding constants that were measured, or follow from measured constants, ωB97M-V's values with no outer waters were 9.3 powers of ten off on average (185% of their mean size), with a mean error of +9.3. The other methods' average misses were: PBE0-D3(BJ) 10.0, r²SCAN-D4 10.1, LC-ωPBE-D3(BJ) 10.4, CCSD(T) 9.1 (on 188). Between like-charged cases that differ only in the ion or the ligand, the 2741 changes were off by 121% of their measured mean size, and 93% of the 1754 of a power of ten or more had the right sign. Within one oxidation state, the 2708 changes were off by 120% of their measured mean size, and 93% of the 1736 of a power of ten or more had the right sign. The check of ωB97M-V, whose marks were 2 powers of ten, 50% and 85%, was missed."], "members": [{"member": "1-hydroxyethane-1,1-diphosphonate, as C₂H₄O₇P₂⁴⁻", "note": "[Cd(H₂O)₇]²⁺ + C₂H₄O₇P₂⁴⁻ ⇌ [Cd(C₂H₄O₇P₂)(H₂O)₄]²⁻ + 3 H₂O.", "ωB97M-V": 26.4, "PBE0-D3(BJ)": 29.2, "r²SCAN-D4": 27.9, "LC-ωPBE-D3(BJ)": 28.7}, {"member": "ethylenediaminetetraacetate, as C₁₀H₁₂N₂O₈⁴⁻", "note": "[Cd(H₂O)₇]²⁺ + C₁₀H₁₂N₂O₈⁴⁻ ⇌ [Cd(C₁₀H₁₂N₂O₈)(H₂O)]²⁻ + 6 H₂O.", "ωB97M-V": 41.5, "PBE0-D3(BJ)": 42.2, "r²SCAN-D4": 40.6, "LC-ωPBE-D3(BJ)": 45.0}], "agreement": {"margin": 0.5, "all methods": {"on_each_member's_sign": {"agree": 2, "disagree": 0}, "on_each_pair's_order": {"agree": 1, "disagree": 0}}, "PBE0-D3(BJ) against ωB97M-V": {"on_each_member's_sign": {"agree": 2, "disagree": 0}, "on_each_pair's_order": {"agree": 1, "disagree": 0}, "mean_difference": 1.75, "mean_absolute_difference_as_percent_of_the_mean_size": 5.2, "mean_absolute_difference_in_changes_between_members_as_percent_of_their_mean_size": 13.9}, "r²SCAN-D4 against ωB97M-V": {"on_each_member's_sign": {"agree": 2, "disagree": 0}, "on_each_pair's_order": {"agree": 1, "disagree": 0}, "mean_difference": 0.3, "mean_absolute_difference_as_percent_of_the_mean_size": 3.5, "mean_absolute_difference_in_changes_between_members_as_percent_of_their_mean_size": 15.9}, "LC-ωPBE-D3(BJ) against ωB97M-V": {"on_each_member's_sign": {"agree": 2, "disagree": 0}, "on_each_pair's_order": {"agree": 1, "disagree": 0}, "mean_difference": 2.9, "mean_absolute_difference_as_percent_of_the_mean_size": 8.5, "mean_absolute_difference_in_changes_between_members_as_percent_of_their_mean_size": 7.9}}}, {"quantity": "the product's shortest bond from the centre to that ligand, in Å", "methods_and_checks": ["B3LYP-D4 in C-PCM water, with no outer waters. Each species' form was chosen by ωB97M-V, allowing for outer waters, and so needn't be its lowest without them, or in another method."], "members": [{"member": "1-hydroxyethane-1,1-diphosphonate, as C₂H₄O₇P₂⁴⁻", "note": "In [Cd(C₂H₄O₇P₂)(H₂O)₄]²⁻.", "B3LYP-D4": 2.241}, {"member": "ethylenediaminetetraacetate, as C₁₀H₁₂N₂O₈⁴⁻", "note": "In [Cd(C₁₀H₁₂N₂O₈)(H₂O)]²⁻.", "B3LYP-D4": 2.311}]}]}